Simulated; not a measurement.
{"series": "Fe in the voids of amorphous equal alloys of Ru", "what_changes": "the other metal", "about": "These values are gathered from the members' own records, and the series may have further members that aren't given here. A pair of members is compared in the methods that have both. The methods disagree on it if two put it in opposite orders, each by more than any stated margin, and it's otherwise too close to tell if one is within that margin. Signs are counted likewise. A percentage is null where the mean size is within the margin. Agreement between methods doesn't show that they're right.", "quantities": [{"quantity": "the mean solution energy of an extra atom that was put into a void, against its element, in eV", "methods_and_checks": ["Plane-wave PAW DFT, on paths that a learned potential proposed, in cells of 100 to 120 atoms that learned potentials quenched. The other methods are single points on them, and PBEsol's and RPBE's are scaled to their own volumes. This missed its check. In 16 scored cases in glasses of metals alone, the main method's mean barrier was on average 48% from the measured activation energy of diffusion (Hahn et al., 1987; Dörner and Mehrer, 1991; Sharma et al., 1994; Faupel et al., 2003; Rigoni et al., 2024), and too low in all, where our mark was 20%. So these single hops' barriers and rates shouldn't be taken for those of long-range diffusion. Changes between guests in one glass were off by a mean of 0.18 eV, or 65% of their measured size, and 8 of the 8 over 0.3 eV had the right sign. Ag's mean barrier in CuZr was 32% over a doubtful measurement that we had set aside beforehand. No solution energy was checked. Sites differ, so in nitrides and carbides a case's mean solution energy has a standard error of about 0.24 eV (34% of its typical size), and its mean barrier one of 0.23 eV (18%). In other hosts those are 0.16 eV (26%) and 0.18 eV (16%)."], "members": [{"member": "amorphous Ru₅₀Ti₅₀"}, {"member": "amorphous Ru₅₀Zr₅₀"}, {"member": "amorphous Ru₅₀Ta₅₀"}]}, {"quantity": "the mean barrier of the lowest single hop that was found from where it came to rest, in eV", "methods_and_checks": ["Plane-wave PAW DFT, on paths that a learned potential proposed, in cells of 100 to 120 atoms that learned potentials quenched. The other methods are single points on them, and PBEsol's and RPBE's are scaled to their own volumes. This missed its check. In 16 scored cases in glasses of metals alone, the main method's mean barrier was on average 48% from the measured activation energy of diffusion (Hahn et al., 1987; Dörner and Mehrer, 1991; Sharma et al., 1994; Faupel et al., 2003; Rigoni et al., 2024), and too low in all, where our mark was 20%. So these single hops' barriers and rates shouldn't be taken for those of long-range diffusion. Changes between guests in one glass were off by a mean of 0.18 eV, or 65% of their measured size, and 8 of the 8 over 0.3 eV had the right sign. Ag's mean barrier in CuZr was 32% over a doubtful measurement that we had set aside beforehand. No solution energy was checked. Sites differ, so in nitrides and carbides a case's mean solution energy has a standard error of about 0.24 eV (34% of its typical size), and its mean barrier one of 0.23 eV (18%). In other hosts those are 0.16 eV (26%) and 0.18 eV (16%)."], "members": [{"member": "amorphous Ru₅₀Ti₅₀"}, {"member": "amorphous Ru₅₀Zr₅₀"}, {"member": "amorphous Ru₅₀Ta₅₀"}]}, {"quantity": "the mean energy at that hop's top, against the guest's element, in eV", "methods_and_checks": ["Plane-wave PAW DFT, on paths that a learned potential proposed, in cells of 100 to 120 atoms that learned potentials quenched. The other methods are single points on them, and PBEsol's and RPBE's are scaled to their own volumes. This missed its check. In 16 scored cases in glasses of metals alone, the main method's mean barrier was on average 48% from the measured activation energy of diffusion (Hahn et al., 1987; Dörner and Mehrer, 1991; Sharma et al., 1994; Faupel et al., 2003; Rigoni et al., 2024), and too low in all, where our mark was 20%. So these single hops' barriers and rates shouldn't be taken for those of long-range diffusion. Changes between guests in one glass were off by a mean of 0.18 eV, or 65% of their measured size, and 8 of the 8 over 0.3 eV had the right sign. Ag's mean barrier in CuZr was 32% over a doubtful measurement that we had set aside beforehand. No solution energy was checked. Sites differ, so in nitrides and carbides a case's mean solution energy has a standard error of about 0.24 eV (34% of its typical size), and its mean barrier one of 0.23 eV (18%). In other hosts those are 0.16 eV (26%) and 0.18 eV (16%)."], "members": [{"member": "amorphous Ru₅₀Ti₅₀"}, {"member": "amorphous Ru₅₀Zr₅₀"}, {"member": "amorphous Ru₅₀Ta₅₀"}]}]}